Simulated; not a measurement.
{"formula": "Cs4Pm3HoS8", "space_group": "R-3m", "property": "refractive index and optical absorption", "method": {"name": "r²SCAN+rVV10 by independent particles, moved to HSE06's gap, without excitons, local fields, phonons or spin–orbit coupling", "program": "our DFT code", "known_error": "We have no test with 4f electrons held in the core, and in our tests on 54 other crystals with direct gaps over 1.2 eV, it missed the refractive index measured below the gap by 3% on average."}, "notes": ["The 4f electrons of Pm and Ho are held in the core, so every transition from or to them is missing, and the real crystal can absorb light below these onsets.", "The onsets share the error of HSE06's gap. In our tests on six semiconductors with 4f electrons in the core, HSE06's gap was narrower than the measured one, mostly an edge of absorption, by 0.35 eV on average and by up to 0.6.", "The remaining notes are on the crystal's structure and ground state.", "Pm and Ho are calculated as trivalent, with their 4f electrons held in the core, so those moments and levels are left out. Their PAW files are pslibrary's, regenerated with an added f projector that was set by agreement with VASP.", "The gap in r²SCAN+rVV10 is usually too narrow, but the 4f levels that are left out, above all Pr's and Tb's, can really lie inside a wide gap, and make the real one narrower still."], "structure": {"cell": {"a": 8.278, "c": 24.13}, "sites": [["Cs", "3a", 0, 0, 0], ["Cs", "9e", 0.5, 0, 0], ["Pm", "9d", 0.5, 0, 0.5], ["Ho", "3b", 0, 0, 0.5], ["S", "6c", 0, 0, 0.2294], ["S", "18h", 0.1629, 0.8371, 0.5618]], "relaxed_in": "r²SCAN+rVV10", "starting_structure": "a calculated one from the Alexandria database"}, "values": {"refractive_index_at_long_wavelengths": 2.18, "electronic_permittivity": 4.77, "refractive_index_at_589_nm": 2.29, "refractive_index_at_589_nm_by_polarisation": {"across c": 2.32, "along c": 2.23}, "birefringence_at_long_wavelengths": 0.07, "birefringence_at_589_nm": 0.089, "abbe_number": 14, "onset_of_direct_absorption_at_1_per_μm_eV": 3.4, "onset_above_band_gap_eV": 0.43, "onset_of_direct_absorption_at_10_per_μm_eV": 3.59, "direct_absorption_at_589_nm_per_μm": 0, "efficiency_of_an_ideal_solar_cell_0.5_μm_thick_by_direct_absorption_percent": 1.6}, "ground_state": {"method": "r²SCAN+rVV10", "program": "our DFT code", "energy_above_hull_meV_per_atom": 6, "magnetic_order_without_4f_moments": "none"}, "notes_on_the_results": {"notes": ["Every transition is moved up by 0.59 eV, which makes the least direct gap 2.97 eV, as in HSE06. That is also its band gap. The calculated cell is nearly 4 copies of a smaller one, whose bands it folds together, so the least direct gap here may be an indirect gap of that smaller cell.", "The transition across r²SCAN+rVV10's least direct gap, at Γ in this cell's folded zone, is forbidden or nearly so: its Kane energy 2|p|²/m is under 0.01 eV. The first transition at that point whose mean Kane energy is 1 eV or more lies 0.43 eV higher.", "Direct absorption that is under 1 per μm, but can still matter in a thick piece, begins at the least direct gap of 2.97 eV.", "The polarisations' onsets lie close together: their spread, from where one reaches 1 per μm to where all do, is 0.02 eV.", "Up to 10 eV, the mean ε₂, smoothed by 0.1 eV, has peaks of 5.2 at 4.4 eV and 8.8 at 7.6 eV.", "Sunlight (AM1.5G) offers 2.0 mA/cm² above the band gap of 2.97 eV, of which a film 500 nm thick on a mirror, with no reflection at its front, absorbs 0.7. With only the radiative loss of a perfect absorber with that gap, a film's efficiency would be 1.6%."]}, "run_times": {"this_property": ["Our DFT code, HSE06 single point with band energies (16 atoms, 25 k-points, bands at 3 k-points): 3.0 min on 16 vCPUs (Intel Xeon).", "Our DFT code, r²SCAN+rVV10 single point with independent-particle optics (16 atoms, 50 k-points, 168 bands, k·p interpolation between the k-points): 44 s on 4 vCPUs (AMD EPYC).", "Our DFT code, r²SCAN+rVV10 single point with independent-particle optics (16 atoms, 50 k-points, 1 k-point for the optics, 51 empty bands): 24 s on 4 vCPUs (AMD EPYC).", "Together these used 52 vCPU-minutes."]}}